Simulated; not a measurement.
{"formula": "MgTi2O2(PO4)2", "space_group": "P2_1/c", "property": "point defect", "of": {"defect": "F on O's site", "site": ["O", "4e", 0.2313, 0.1607, 1.0015]}, "method": {"name": "HSE06 supercell at one k-point, with the atoms held where r²SCAN left them after a search in PBEsol, and corrected for its size", "program": "VASP 6.6.1, with our DFT code for the band gap and the permittivities, and pydefect 0.10.1 for the correction", "known_error": "Twenty donors' levels were 0.13 eV from measured ones on average, but the eight deeper than 0.1 eV were 0.3 off and the worst 1.2."}, "notes": ["Only the nearest neighbours are listed, so longer bonds may be left out.", "In such a compound of Ti, HSE06's gap may be too wide as well as too narrow, and the levels' depths err with it.", "The remaining notes are on the crystal's structure and ground state.", "In a wide-gap oxide of Ti, V, Nb, Ta, Mo or W, the gap in r²SCAN is typically 0 to 15% below the measured edge of absorption, by our tests."], "caution": "Some of these results are doubtful; see the notes after them.", "values": {"host_band_gap_eV": 5.07, "stable_charges": [1, 0], "further_charges_may_be_stable": true, "transition_levels": [{"charges": "+1/0", "above_valence_band_eV": 3.57, "below_conduction_band_eV": 1.5}]}, "structure": {"cell": {"a": 7.36, "b": 7.404, "c": 7.323, "beta": 119.47}, "sites": [["Mg", "2a", 0, 0, 0], ["Ti", "4e", 0.2665, 0.2225, 0.793], ["P", "4e", 0.2444, 0.6216, 0.9947], ["O", "4e", 0.0593, 0.7481, 0.4134], ["O", "4e", 0.2139, 0.0034, 0.3136], ["O", "4e", 0.2313, 0.1607, 1.0015], ["O", "4e", 0.2592, 0.5083, 0.1768], ["O", "4e", 0.443, 0.7336, 0.0716]], "relaxed_in": "r²SCAN", "starting_structure": "a calculated one from the Materials Project"}, "ground_state": {"method": "r²SCAN", "program": "our DFT code", "energy_above_hull_meV_per_atom": 0, "magnetic_order": "none"}, "notes_on_the_results": {"notes": ["Charges from +1 to −1 were calculated, in a supercell of 90 atoms whose images lie 10.4 Å apart. There, at one mean-value k-point, away from Γ, VASP relaxed twelve defect structures with PBEsol, and then, with r²SCAN, the best at each charge that the defect held. A relaxation stops, often at its first step in the second functional, once it is predicted to gain under 4 meV more in the first or 8 meV in the second, and that gain is counted. One that runs out of steps may have up to 50 meV left. The size correction (after Kumagai and Oba) uses a static permittivity of 8.9 to 14.2 by axis. Of three sites it is on the one that is lowest at a charge of +1, by 1.49 and 1.50 eV in PBEsol. Its other charges were started only there, and on another site its levels may differ. Of the five sites that O has, only three were calculated.", "VASP then ran HSE06 on two of the defect's structures and on the perfect cell, with the atoms held. Those are the states that were stable in r²SCAN or might become so, and the hybrid hasn't tested any other charge. The valence-band top is the perfect cell's highest level, moved by r²SCAN's step from its k-point to the true top, and the gap of 5.1 eV is HSE06's by our DFT code.", "As the Fermi level rises through the gap, the defect's charge goes from +1 to 0. (+1/0) lies 3.57 eV above the valence-band top and 1.50 eV below the conduction-band bottom. No negative state was found to be stable in the gap (but no starting structure put a second electron into the first one's distortion).", "Counting from the valence-band top, the study from r²SCAN's energies, in the same gap, has (+1/0) at 3.50 eV. That study's energy at a charge of 0 isn't plain r²SCAN's, whose self-interaction tends to spread a carrier. The trapped electron's energy is taken from its orbital, as calculated in the same structure without that carrier.", "At a charge of +1, it has 2 Ti at 1.99 to 2.35 Å and 1 Mg at 2.07 Å, where O had 2 Ti at 1.73 to 2.20 Å and 1 Mg at 2.07 Å. At a charge of 0, with one unpaired electron and 93% of the atoms' spin on one Ti, it has 1 Mg at 2.00 Å and 2 Ti at 2.03 to 2.25 Å, where O had 2 Ti at 1.73 to 2.20 Å and 1 Mg at 2.07 Å.", "At a charge of +1, HSE06 leaves a force of 0.8 eV/Å, net of any in the perfect cell, on an atom, so that state might gain up to some tenths of an eV by relaxing. With self-interaction taken out, the study in r²SCAN traps an electron 1.57 eV from the conduction-band bottom, at a charge of 0. Methods can differ by half an eV or more on such a carrier, even on one structure.", "At a charge of −1 the extra electrons spread widely from each of the search's usual starting structures that settled in PBEsol, whose conduction band lies too low. So four distorted starting structures were relaxed again at a k-point where that band lies 0.08 eV higher. None gave a settled structure with those electrons localised in the gap. A DX centre isn't ruled out."]}, "run_times": {"this_property": ["Our DFT code, r²SCAN single point (30 atoms, 36 k-points): 15 s on 4 vCPUs (AMD EPYC).", "Our DFT code, HSE06 single point with band energies (30 atoms, 20 k-points, bands at 3 k-points): 1.8 min on 16 vCPUs (AMD EPYC).", "Our DFT code, r²SCAN single point with band energies (30 atoms, 64 k-points, bands at 4 k-points): 7 s on 16 vCPUs (AMD EPYC).", "Our DFT code, r²SCAN DFPT Γ-point phonons, permittivity and Born charges with their ground state (30 atoms, 36 k-points, further k-points of its own for the field's response): 82 s on 16 vCPUs (AMD EPYC).", "pydefect, finite-size charge corrections, 16 runs: 1 to 4 s each on 4 vCPUs (AMD EPYC), summing to 37 s.", "Its runs, timed or not, include those on the perfect crystal, and the semilocal search for the defect's structures."]}}